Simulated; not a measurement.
{"material": "amorphous Ta₀.₈Hf₀.₂O₂.₄ on monolayer WSe₂", "family": "amorphous insulators on monolayer channels", "design": {"channel": "WSe2", "host": "Ta", "guest": "Hf", "share": 0.2, "nitrogen": 0}, "what": "one periodic stack of amorphous Ta₀.₈Hf₀.₂O₂.₄ and monolayer WSe₂, with two interfaces", "formula": "Hf7Ta28W12H8O88Se24", "method": "A stack is periodic, with one perfect trigonal prismatic sheet of 12 formula units between the two faces of a film of the insulator. The film was melted and quenched alone by the learned potential PET-MAD, with every mass set to 25 u, and four hydrogens on each face, which extra anions balance (two H₂O in an oxide). Restraints kept it within 21 Å, the anions apart, and each hydrogen on an anion near its face. That potential, with D3's dispersion, laid the sheet on the film and set the stack's height. Then r²SCAN+rVV10 relaxed its atoms for up to about eight steps at Γ, and r²SCAN at one other k-point lined up the sheet and the film's middle by the potentials at their atoms. The insulator's edges are medians over 6 cells of the glass alone, which PET-MAD quenched and r²SCAN relaxed. They are from PBE0 with 1/ε∞ of exact exchange, in one snapshot of PET-MAD's zero-point and 300 K vibrations. The sheet is cut from the 2H crystal, as r²SCAN+rVV10 relaxes that. Its edges are the free sheet's in HSE06, each moved as spin–orbit coupling moves r²SCAN's. The code is our DFT code, but for the crystal, the spin–orbit shifts and the glass's ε∞, which are VASP's.", "check_against_measurements": {"summary": "This method failed its check, against 20 barriers for holes by photoemission on MoS₂ and WS₂ of one or more layers. A change of insulator was 1.31 eV off (root mean square), where 0.5 was allowed and predicting no change gives 1.28. The values were 1.0 eV off, and the worst, one each of TiO₂ and ZnO, 2.5 eV. Three changes of channel on silica were 0.95 eV off, against 0.57. Six conduction edges by internal photoemission were from 0.4 eV too low to 1.4 eV too high. These figures are from before hydrogen was tethered to the anions in the melt. The channel's gap, which the barrier for electrons subtracts, is unchecked, as are the density, the permittivity and the bonds.", "properties": {}}, "caveats": ["The barriers rest on the dipoles of the film's faces, which the potential and the assumed amount of hydrogen set, and the standard errors leave that out. The potential feels no long-range field, and nothing keeps a film unpolarised. So a stack's barriers are for the film's middle, between faces whose own can differ by 2 eV. An insulator that is grown on a sheet may meet it quite differently, and its screening of the sheet's gap isn't included.", "A stack has a gap if r²SCAN gives it over 0.3 eV at its one k-point. The others are averaged in, and the mean is unsound if they are the majority.", "By our own rule, a cell is partly crystallised if its cations' strongest Bragg peak is over half a perfect crystal's. Glassy ones have 0.15 to 0.4 of it, and some lie between.", "The hybrid's gaps of these glasses can miss those of real films by about 2 eV either way. Silica's is 9.9 eV against a measured 8.9 (Afanas'ev and Stesmans, 2000).", "The quick quench leaves defects in some films, such as molecules of water, or silicon with under four anions."], "this_stack": {"electron_barrier_ev": 0.383, "hole_barrier_ev": 3.608, "r2scan_gap_at_one_k_point_ev": 1.8}, "mean_of_all_stacks": {"electron_barrier_ev": 0.631, "hole_barrier_ev": 3.361, "percent_with_a_gap": 100.0}, "partly_crystallised": false, "strongest_bragg_peak_of_the_cations": 0.367, "closest_pair_across_without_hydrogen": {"atoms": "Se–O", "angstrom": 2.88}, "hydrogens_on_no_anion": 0, "quench_ps": 14.1, "structure_from_learned_potential": {"lattice_angstrom": [[11.424, 0.0, 0.0], [-5.712, 9.894, 0.0], [0.0, 0.0, 26.676]], "sites_fractional": [["W", 0.1681, 0.6611, 0.0595], ["Se", 0.835, 0.3288, 0.9973], ["Se", 0.8352, 0.3282, 0.1224], ["W", 0.3361, 0.9964, 0.0596], ["Se", 0.0, 0.6605, 0.9981], ["Se", 0.0011, 0.6613, 0.1212], ["W", 0.1683, 0.1631, 0.0594], ["Se", 0.8352, 0.8291, 0.9974], ["Se", 0.8359, 0.8296, 0.1224], ["W", 0.3348, 0.4954, 0.0596], ["Se", 0.0016, 0.162, 0.997], ["Se", 0.0019, 0.1623, 0.1221], ["W", 0.5034, 0.8289, 0.0594], ["Se", 0.1682, 0.4952, 0.997], ["Se", 0.1681, 0.4955, 0.1221], ["W", 0.5018, 0.329, 0.06], ["Se", 0.1688, 0.9957, 0.9976], ["Se", 0.1688, 0.9968, 0.1211], ["W", 0.6684, 0.6634, 0.0601], ["Se", 0.3361, 0.3291, 0.9973], ["Se", 0.3348, 0.3289, 0.122], ["W", 0.8352, 0.9957, 0.0598], ["Se", 0.5022, 0.6618, 0.9972], ["Se", 0.501, 0.6622, 0.1222], ["W", 0.6689, 0.1622, 0.0599], ["Se", 0.3361, 0.8289, 0.9977], ["Se", 0.3364, 0.8287, 0.1211], ["W", 0.8343, 0.494, 0.0601], ["Se", 0.5025, 0.163, 0.9975], ["Se", 0.5019, 0.1621, 0.1222], ["W", 0.0012, 0.8289, 0.0596], ["Se", 0.6694, 0.4971, 0.9985], ["Se", 0.6681, 0.4957, 0.1224], ["W", 0.0016, 0.3284, 0.0597], ["Se", 0.6694, 0.9961, 0.9971], ["Se", 0.6685, 0.9954, 0.1222], ["O", 0.0426, 0.8298, 0.6504], ["Ta", 0.3247, 0.5318, 0.3917], ["O", 0.4196, 0.3954, 0.6433], ["Hf", 0.5846, 0.362, 0.6327], ["O", 0.4964, 0.046, 0.7418], ["O", 0.426, 0.612, 0.4487], ["O", 0.0009, 0.3505, 0.5228], ["O", 0.3416, 0.8983, 0.6145], ["O", 0.1188, 0.7855, 0.5602], ["Ta", 0.2768, 0.2256, 0.4408], ["O", 0.9518, 0.5399, 0.5217], ["Ta", 0.456, 0.7291, 0.5072], ["O", 0.2266, 0.8463, 0.8025], ["Hf", 0.6263, 0.6694, 0.3413], ["O", 0.7557, 0.3221, 0.7818], ["Ta", 0.0675, 0.006, 0.6474], ["O", 0.8488, 0.7497, 0.5661], ["O", 0.3009, 0.2972, 0.8563], ["O", 0.2215, 0.3814, 0.6852], ["O", 0.7095, 0.3656, 0.6893], ["O", 0.429, 0.5537, 0.3332], ["O", 0.65, 0.7823, 0.5165], ["O", 0.1946, 0.2396, 0.498], ["Ta", 0.6541, 0.4658, 0.4399], ["Ta", 0.4304, 0.8511, 0.3271], ["O", 0.5521, 0.3581, 0.8917], ["O", 0.6118, 0.5825, 0.4062], ["O", 0.8826, 0.2469, 0.686], ["O", 0.8603, 0.7364, 0.8726], ["O", 0.9431, 0.6007, 0.2598], ["O", 0.3485, 0.9069, 0.3813], ["Ta", 0.8629, 0.5229, 0.7818], ["O", 0.9371, 0.0166, 0.6821], ["O", 0.7744, 0.8897, 0.8219], ["O", 0.07, 0.5736, 0.6297], ["O", 0.6748, 0.367, 0.4995], ["O", 0.8887, 0.0732, 0.2924], ["O", 0.1703, 0.8249, 0.2056], ["Ta", 0.6684, 0.698, 0.5855], ["Ta", 0.9794, 0.9253, 0.4073], ["O", 0.4486, 0.8533, 0.4604], ["O", 0.4612, 0.3437, 0.4547], ["O", 0.6321, 0.6936, 0.7572], ["O", 0.4075, 0.4159, 0.7665], ["Ta", 0.3425, 0.8651, 0.7515], ["Ta", 0.1538, 0.7609, 0.6265], ["O", 0.8811, 0.3651, 0.4484], ["Hf", 0.7425, 0.9951, 0.5431], ["O", 0.1501, 0.4725, 0.4273], ["Ta", 0.5452, 0.7366, 0.7092], ["O", 0.2573, 0.6203, 0.5194], ["O", 0.4853, 0.2419, 0.8013], ["O", 0.5508, 0.806, 0.3583], ["O", 0.4229, 0.036, 0.5139], ["O", 0.0901, 0.0848, 0.5845], ["O", 0.8958, 0.1502, 0.5909], ["O", 0.9944, 0.8859, 0.4724], ["O", 0.4044, 0.788, 0.2606], ["O", 0.1142, 0.6906, 0.4493], ["O", 0.5668, 0.5916, 0.8531], ["O", 0.8084, 0.869, 0.3739], ["O", 0.7462, 0.8962, 0.6043], ["O", 0.6798, 0.4993, 0.7983], ["O", 0.003, 0.9017, 0.2677], ["O", 0.2325, 0.8011, 0.6977], ["O", 0.6907, 0.8172, 0.2837], ["Ta", 0.7773, 0.2605, 0.3961], ["Ta", 0.3306, 0.4899, 0.6243], ["O", 0.0953, 0.1048, 0.4037], ["O", 0.705, 0.149, 0.525], ["O", 0.2796, 0.3495, 0.3929], ["Ta", 0.8161, 0.4832, 0.3102], ["O", 0.6414, 0.5194, 0.588], ["O", 0.1006, 0.9914, 0.8432], ["Ta", 0.1403, 0.7236, 0.3791], ["Ta", 0.3109, 0.3005, 0.7135], ["O", 0.9828, 0.5787, 0.8335], ["Ta", 0.7496, 0.987, 0.3323], ["Hf", 0.0473, 0.7862, 0.8453], ["O", 0.1639, 0.1899, 0.7625], ["O", 0.9595, 0.5363, 0.7241], ["O", 0.9135, 0.0748, 0.5029], ["O", 0.0655, 0.8454, 0.3754], ["Ta", 0.7397, 0.7083, 0.8189], ["Ta", 0.5846, 0.2367, 0.7484], ["O", 0.1836, 0.375, 0.5849], ["O", 0.147, 0.801, 0.9068], ["O", 0.6935, 0.352, 0.2644], ["O", 0.49, 0.193, 0.5971], ["Ta", 0.0772, 0.7875, 0.261], ["O", 0.7983, 0.1073, 0.3897], ["Ta", 0.43, 0.0112, 0.4451], ["O", 0.6229, 0.681, 0.6553], ["O", 0.8081, 0.6155, 0.4645], ["Ta", 0.8043, 0.3411, 0.5289], ["O", 0.7077, 0.4012, 0.3836], ["O", 0.5211, 0.8862, 0.5507], ["Ta", 0.496, 0.4094, 0.8323], ["O", 0.2104, 0.8058, 0.3069], ["Ta", 0.1389, 0.1634, 0.8298], ["O", 0.9898, 0.1797, 0.8518], ["O", 0.6405, 0.0675, 0.62], ["O", 0.7317, 0.587, 0.3138], ["O", 0.5912, 0.1481, 0.4201], ["O", 0.4741, 0.2738, 0.7029], ["O", 0.274, 0.6623, 0.3619], ["O", 0.9829, 0.5852, 0.3554], ["O", 0.6465, 0.9194, 0.7024], ["Hf", 0.7919, 0.0615, 0.6585], ["Ta", 0.4891, 0.0309, 0.5807], ["Hf", 0.901, 0.415, 0.6641], ["O", 0.7841, 0.3715, 0.5977], ["O", 0.4163, 0.7549, 0.7579], ["O", 0.3785, 0.642, 0.6657], ["Hf", 0.9554, 0.7251, 0.515], ["O", 0.8446, 0.3299, 0.333], ["Ta", 0.094, 0.5221, 0.4852], ["O", 0.8955, 0.7132, 0.7799], ["O", 0.5943, 0.0163, 0.3139], ["O", 0.3015, 0.0718, 0.4353], ["O", 0.4568, 0.6091, 0.5697], ["Ta", 0.0486, 0.2081, 0.546], ["O", 0.225, 0.1169, 0.6799], ["H", 0.9858, 0.9763, 0.2732], ["H", 0.7606, 0.8334, 0.2599], ["H", 0.336, 0.7814, 0.2376], ["H", 0.6851, 0.264, 0.2619], ["H", 0.2352, 0.8104, 0.9075], ["H", 0.9486, 0.2294, 0.8391], ["H", 0.8296, 0.953, 0.8473], ["H", 0.5996, 0.4199, 0.9188]]}, "structure_after_r2scan": {"lattice_angstrom": [[11.424, 0.0, 0.0], [-5.712, 9.894, 0.0], [0.0, 0.0, 26.676]], "sites_fractional": [["W", 0.1694, 0.6438, 0.0619], ["Se", 0.8363, 0.3101, 0.9993], ["Se", 0.8366, 0.3101, 0.125], ["W", 0.3369, 0.9784, 0.062], ["Se", 0.0013, 0.6425, 0.9996], ["Se", 0.0015, 0.6421, 0.124], ["W", 0.1704, 0.1456, 0.0618], ["Se", 0.837, 0.8114, 0.9994], ["Se", 0.8376, 0.8116, 0.125], ["W", 0.3374, 0.4782, 0.062], ["Se", 0.0036, 0.1446, 0.9992], ["Se", 0.0039, 0.1448, 0.1247], ["W", 0.5053, 0.8108, 0.0616], ["Se", 0.1702, 0.4775, 0.9993], ["Se", 0.1702, 0.478, 0.1246], ["W", 0.5028, 0.3104, 0.0623], ["Se", 0.1699, 0.9787, 0.9994], ["Se", 0.1701, 0.9794, 0.1241], ["W", 0.6704, 0.6454, 0.0624], ["Se", 0.3374, 0.3116, 0.9992], ["Se", 0.3367, 0.3114, 0.1248], ["W", 0.8374, 0.9781, 0.0621], ["Se", 0.5043, 0.6439, 0.9991], ["Se", 0.5036, 0.6447, 0.1249], ["W", 0.6699, 0.144, 0.0621], ["Se", 0.3378, 0.8112, 0.9998], ["Se", 0.3389, 0.8109, 0.1235], ["W", 0.8363, 0.476, 0.0622], ["Se", 0.5036, 0.1446, 0.9994], ["Se", 0.5032, 0.1439, 0.1249], ["W", 0.0034, 0.8108, 0.062], ["Se", 0.6707, 0.4785, 0.0006], ["Se", 0.67, 0.4776, 0.1248], ["W", 0.0034, 0.3109, 0.062], ["Se", 0.6713, 0.9783, 0.9992], ["Se", 0.6703, 0.9772, 0.1247], ["O", 0.044, 0.833, 0.6501], ["Ta", 0.3271, 0.5416, 0.3908], ["O", 0.4235, 0.4037, 0.6422], ["Hf", 0.5905, 0.3739, 0.6327], ["O", 0.4967, 0.0505, 0.7422], ["O", 0.4284, 0.6197, 0.4481], ["O", 0.9993, 0.3586, 0.5239], ["O", 0.3435, 0.9111, 0.6125], ["O", 0.1213, 0.7932, 0.5595], ["Ta", 0.2751, 0.2353, 0.4401], ["O", 0.9507, 0.5477, 0.5218], ["Ta", 0.456, 0.7363, 0.5066], ["O", 0.2222, 0.8428, 0.8005], ["Hf", 0.6324, 0.6834, 0.3409], ["O", 0.7561, 0.3232, 0.781], ["Ta", 0.0686, 0.0099, 0.6444], ["O", 0.852, 0.7599, 0.5668], ["O", 0.299, 0.2996, 0.854], ["O", 0.225, 0.3881, 0.6846], ["O", 0.7162, 0.3838, 0.6903], ["O", 0.4344, 0.5649, 0.3336], ["O", 0.6507, 0.7905, 0.5158], ["O", 0.1927, 0.251, 0.4967], ["Ta", 0.6528, 0.4752, 0.4403], ["Ta", 0.4244, 0.8561, 0.3269], ["O", 0.5473, 0.3588, 0.8918], ["O", 0.6185, 0.5962, 0.4056], ["O", 0.8794, 0.2523, 0.6858], ["O", 0.8594, 0.7398, 0.871], ["O", 0.9341, 0.5838, 0.2571], ["O", 0.3423, 0.913, 0.3809], ["Ta", 0.864, 0.5244, 0.7814], ["O", 0.9428, 0.0257, 0.6804], ["O", 0.7674, 0.8876, 0.8189], ["O", 0.0721, 0.5801, 0.6289], ["O", 0.6747, 0.3727, 0.4991], ["O", 0.8762, 0.0966, 0.291], ["O", 0.1721, 0.8068, 0.2053], ["Ta", 0.6674, 0.7043, 0.5842], ["Ta", 0.9769, 0.9345, 0.4072], ["O", 0.4443, 0.8589, 0.4599], ["O", 0.46, 0.3556, 0.4549], ["O", 0.634, 0.6923, 0.7542], ["O", 0.4104, 0.4197, 0.7646], ["Ta", 0.3439, 0.8684, 0.7514], ["Ta", 0.1573, 0.7682, 0.626], ["O", 0.8825, 0.3721, 0.449], ["Hf", 0.7413, 0.0033, 0.544], ["O", 0.1527, 0.4799, 0.4288], ["Ta", 0.5448, 0.7396, 0.7092], ["O", 0.258, 0.6288, 0.5201], ["O", 0.4849, 0.2456, 0.7999], ["O", 0.5473, 0.8141, 0.358], ["O", 0.4227, 0.0443, 0.5134], ["O", 0.0873, 0.0873, 0.5813], ["O", 0.8969, 0.1567, 0.5915], ["O", 0.9911, 0.8937, 0.4723], ["O", 0.4054, 0.791, 0.2612], ["O", 0.1115, 0.6956, 0.4494], ["O", 0.5643, 0.5936, 0.8508], ["O", 0.807, 0.8795, 0.3732], ["O", 0.7462, 0.9024, 0.6043], ["O", 0.6803, 0.5005, 0.7992], ["O", 0.9972, 0.8858, 0.2638], ["O", 0.2401, 0.8094, 0.6956], ["O", 0.6947, 0.8321, 0.2835], ["Ta", 0.7748, 0.2669, 0.3975], ["Ta", 0.3316, 0.496, 0.6241], ["O", 0.0943, 0.1138, 0.4031], ["O", 0.7022, 0.157, 0.5269], ["O", 0.279, 0.358, 0.3914], ["Ta", 0.8082, 0.4827, 0.3093], ["O", 0.6426, 0.527, 0.5856], ["O", 0.1019, 0.991, 0.8418], ["Ta", 0.1362, 0.7311, 0.3788], ["Ta", 0.314, 0.3043, 0.7119], ["O", 0.9787, 0.5772, 0.8343], ["Ta", 0.7439, 0.9992, 0.3312], ["Hf", 0.0487, 0.7869, 0.8458], ["O", 0.1727, 0.188, 0.7605], ["O", 0.9684, 0.5391, 0.7256], ["O", 0.9102, 0.0848, 0.5023], ["O", 0.0647, 0.8544, 0.3762], ["Ta", 0.7395, 0.7083, 0.8178], ["Ta", 0.5857, 0.2414, 0.7479], ["O", 0.184, 0.3798, 0.5846], ["O", 0.1456, 0.8002, 0.9057], ["O", 0.6713, 0.3466, 0.2695], ["O", 0.4984, 0.2048, 0.5973], ["Ta", 0.0724, 0.7707, 0.2582], ["O", 0.7935, 0.113, 0.3913], ["Ta", 0.4255, 0.0169, 0.4446], ["O", 0.6201, 0.6845, 0.6533], ["O", 0.8058, 0.622, 0.4668], ["Ta", 0.8051, 0.3506, 0.5295], ["O", 0.7064, 0.4096, 0.3849], ["O", 0.5206, 0.8931, 0.5497], ["Ta", 0.4934, 0.4103, 0.8329], ["O", 0.2069, 0.8054, 0.3067], ["Ta", 0.1385, 0.1618, 0.8279], ["O", 0.9838, 0.1727, 0.8453], ["O", 0.6432, 0.0698, 0.6191], ["O", 0.7331, 0.5957, 0.3136], ["O", 0.5862, 0.1534, 0.4198], ["O", 0.477, 0.2783, 0.7011], ["O", 0.2718, 0.6688, 0.3629], ["O", 0.9793, 0.595, 0.3537], ["O", 0.6499, 0.9225, 0.7028], ["Hf", 0.7938, 0.066, 0.6592], ["Ta", 0.4934, 0.0421, 0.5795], ["Hf", 0.9039, 0.4234, 0.6649], ["O", 0.7861, 0.382, 0.5984], ["O", 0.4179, 0.7576, 0.7571], ["O", 0.3782, 0.6499, 0.6639], ["Hf", 0.9567, 0.735, 0.5155], ["O", 0.8429, 0.3366, 0.3346], ["Ta", 0.0946, 0.5301, 0.4855], ["O", 0.8955, 0.7132, 0.7784], ["O", 0.5868, 0.0248, 0.3148], ["O", 0.2995, 0.0814, 0.4355], ["O", 0.4582, 0.616, 0.5683], ["Ta", 0.0474, 0.2151, 0.5458], ["O", 0.2283, 0.1236, 0.6746], ["H", 0.0153, 0.9734, 0.2523], ["H", 0.7642, 0.8497, 0.2592], ["H", 0.3412, 0.7762, 0.2349], ["H", 0.6533, 0.2558, 0.2635], ["H", 0.2225, 0.7988, 0.9195], ["H", 0.9468, 0.2286, 0.8355], ["H", 0.8214, 0.9565, 0.843], ["H", 0.6053, 0.4124, 0.9192]]}, "definitions": "The barrier for holes is the channel's valence edge less the insulator's, and that for electrons is the insulator's conduction edge less the channel's. By our own rule, the glass's valence edge passes over one filled level for every 20 anions, which in oxides usually puts it 0.2 to 0.7 eV under the highest, and with nitrogen can put it further. Its conduction edge passes over up to as many empty levels that are spread over fewer than ten atoms.", "run_times": ["r²SCAN and HSE06 on the channel in our DFT code, 2 runs (3 to 12 atoms): 24 to 45 s each on 16 vCPUs (AMD EPYC, Intel Xeon).", "melt, quench and vibrations of the glass with PET-MAD, 6 runs (102 atoms): 1,448 to 2,273 s each on 4 vCPUs (AMD EPYC).", "r²SCAN relaxation of the glass in our DFT code, 6 runs (102 atoms): 154 to 651 s each on 16 vCPUs (AMD EPYC, Intel Xeon).", "levels of the glass in our DFT code, once with HSE06 and twice with dielectric-dependent PBE0, 6 runs (102 atoms): 283 to 591 s each on 16 vCPUs (AMD EPYC, Intel Xeon).", "melt and quench of the film with PET-MAD, 16 runs (131 atoms): 1,069 to 2,166 s each on 4 vCPUs (AMD EPYC, Intel Xeon).", "relaxation of the sheet on the film with PET-MAD and D3, 16 runs (167 atoms): 312 to 773 s each on 4 vCPUs (AMD EPYC, Intel Xeon).", "r²SCAN+rVV10 relaxation of the stack in our DFT code, 16 runs (167 atoms): 87 to 355 s each on 16 vCPUs (AMD EPYC, Intel Xeon)."]}